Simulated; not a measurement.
{"formula": "Ag2CuAsSe4", "space_group": "I-4", "property": "point defect", "of": {"defect": "Se vacancy"}, "method": {"name": "r²SCAN+rVV10 supercell at one k-point, searched from several starting structures in PBEsol, corrected for its size, and set against HSE06's band edges", "program": "VASP 6.6.1, with our DFT code for the band edges and the permittivity, and pydefect 0.10.1 for the correction", "known_error": "Seven anion vacancies' levels were 0.6 eV from measured ones on average; formation energies were 0.5 eV off for Schottky and Frenkel pairs, nearly all in halides, and a like calculation of neutral oxygen vacancies was 0.8 eV off; those tests had no host whose gap r²SCAN closes."}, "notes": ["The remaining notes are on the crystal's structure and ground state.", "r²SCAN+rVV10 puts Cu's and Ag's filled d levels too high, so such a compound's gap is typically 0.6 to 1.1 eV too narrow, and can close."], "caution": "Some of these results are doubtful; see the notes after them.", "structure": {"cell": {"a": 5.946, "c": 10.825}, "sites": [["Ag", "2a", 0, 0, 0], ["Ag", "2c", 0, 0.5, 0.25], ["Cu", "2b", 0, 0, 0.5], ["As", "2d", 0, 0.5, 0.75], ["Se", "8g", 0.214, 0.2524, 0.622]], "relaxed_in": "r²SCAN+rVV10", "starting_structure": "a calculated one from the Alexandria database"}, "values": {"host_band_gap_eV": 0.41, "stable_charges": [0], "further_charges_may_be_stable": true, "transition_levels": [], "formation_energy_with_fermi_level_at_valence_band_top_eV": {"0": 0.86}, "formation_energy_with_fermi_level_in_mid_gap_eV": 0.86, "growth_for_these_energies": {"favours_the_defect": "most", "chemical_potentials_from_elements_at_0_K_eV": {"Se": -0.06}, "in_equilibrium_with": ["the phases into which the crystal would decompose, in its place", "solid CuSe from our own calculations", "solid CuSe₂ from the Materials Project"]}}, "ground_state": {"method": "r²SCAN+rVV10", "program": "our DFT code", "energy_above_hull_meV_per_atom": 35, "magnetic_order": "none"}, "notes_on_the_results": {"notes": ["Charges from +2 to 0 were calculated, in a supercell of 48 atoms whose images lie 10.8 Å apart. There, at one mean-value k-point, away from Γ, VASP relaxed six defect structures with PBEsol, and then, with r²SCAN+rVV10, the best at each charge that the defect held. A relaxation stops, often at its first step in the second functional, once it is predicted to gain under 4 meV more in the first or 8 meV in the second, and that gain is counted. One that runs out of steps may have up to 50 meV left. The size correction (after Kumagai and Oba) uses a static permittivity taken as 18.1. In our DFT code's perturbation theory with r²SCAN a polar vibration is too near zero in frequency to fix the permittivity, and that vibration is taken as real and very soft. That functional gives this crystal next to no gap, so the permittivity is a rough one, from a coarse k-mesh that avoids the points of high symmetry.", "Aligned by the mean electrostatic potential, HSE06's valence-band top lies 0.36 eV below r²SCAN+rVV10's, and its conduction-band bottom 0.04 eV above r²SCAN+rVV10's, whose gap is 0.01 eV with the supercell's settings. Since its bands meet or nearly do, r²SCAN+rVV10's edges needn't be the same states as HSE06's, so whatever rests on them is rough. Unless it is said below, a deep level stays put while those edges move, so its depth changes by that edge's shift.", "The defect is neutral at every Fermi level, with no level in the gap.", "At a charge of 0, its nearest Cu (at first 2.37 Å away) moves about 0.7 Å outwards, its nearest As (at first 2.39 Å away) moves about 0.3 Å inwards, and its 2 nearest Ag (at first 2.61 to 2.66 Å away) move about 0.7 Å outwards.", "These energies put the crystal 35 meV per atom above its competing phases of other formulas, so it is taken as level with them, which narrows the chemical potentials' range or fixes them.", "No run was made at a negative charge, since the search stops where PBEsol shows no level of the defect's own for more electrons, so such a state isn't ruled out."]}, "run_times": {"this_property": ["Our DFT code, r²SCAN single point, 2 runs (8 atoms): 11 s (4×4×4 k-mesh) and 22 s (200 k-points) on 4 vCPUs (AMD EPYC).", "Our DFT code, r²SCAN single point with band energies, 4 runs (8 atoms, 128 k-points): from 17 s (bands at 18 k-points) to 35 s (bands at 97 k-points) on 4 vCPUs (AMD EPYC), summing to 89 s.", "Our DFT code, r²SCAN single point with band energies (8 atoms, 128 k-points, bands at 571 k-points): 33 s on 16 vCPUs (AMD EPYC).", "Our DFT code, HSE06 single point with band energies, 2 runs (8 atoms, 75 k-points, bands at 3 k-points): 72 to 76 s each on 16 vCPUs (Intel Xeon).", "Our DFT code, HSE06 single point (8 atoms, 75 k-points): 43 s on 16 vCPUs (Intel Xeon).", "Our DFT code, r²SCAN single point with band energies (8 atoms, 5×5×5 k-mesh, bands at 4 k-points): 7 s on 4 vCPUs (AMD EPYC).", "Our DFT code, r²SCAN DFPT permittivity and Born charges with their ground state (8 atoms, 4×4×4 k-mesh): 4.2 min on 16 vCPUs (Intel Xeon).", "Our DFT code, r²SCAN DFPT Γ-point phonons with their ground state (8 atoms, 4×4×4 k-mesh): 12 min on 16 vCPUs (Intel Xeon).", "pydefect, finite-size charge corrections, 3 runs: 2 s each on 4 vCPUs (AMD EPYC), summing to 6 s.", "Its runs, timed or not, include those on the perfect crystal, and any on an element, but not those behind its hull of competing phases."]}}